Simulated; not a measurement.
{"formula": "NiMnSe4", "space_group": "P2/m", "property": "band gap", "method": {"name": "HSE06, without phonons or spin–orbit coupling", "program": "dft", "known_error": "In our tests HSE06 left no gap in two magnets that are measured to have one of about 1 eV or more."}, "notes": ["The calculation keeps the crystal's symmetry, so it could miss a gap that needs orbitals or charges to order, or atoms to pair.", "The remaining notes are on the crystal's structure and ground state.", "Without a U, r²SCAN+rVV10 can turn an insulating sulfide or selenide with moments into a metal, as r²SCAN did GaV₄S₈ in our tests, though most such metals had no gap in HSE06 either.", "r²SCAN+rVV10 can give a metal moments that are too large, or that the real one lacks, and can choose the wrong order."], "caution": "The crystal's structure or ground state is in some doubt; see the notes after the results.", "structure": {"cell": {"a": 5.348, "b": 3.559, "c": 6.16, "beta": 90.33}, "sites": [["Ni", "1a", 0, 0, 0], ["Mn", "1f", 0, 0.5, 0.5], ["Se", "2m", 0.2529, 0, 0.328], ["Se", "2n", 0.2374, 0.5, 0.8439]], "relaxed_in": "r²SCAN+rVV10", "starting_structure": "a calculated one from the Alexandria database"}, "values": {"band_gap_eV": 0.0}, "ground_state": {"method": "r²SCAN+rVV10", "program": "dft", "energy_above_hull_meV_per_atom": 35, "band_gap_eV": 0.0, "magnetic_order": "ferromagnetic", "kind_of_order_is_decided_in_this_method": false}, "notes_on_the_results": {"notes": ["Neither spin has a gap at the Fermi level in HSE06.", "The remaining notes are on the crystal's structure and ground state.", "The magnetic order is undecided, since the lowest states are too close to rank with confidence."]}, "run_times": {"this_property": ["HSE06 single point with band energies, 2 runs (6 atoms, 144 k-points, bands at 9 k-points, spin-polarised): 53 to 57 s each on 16 vCPUs (AMD EPYC).", "PBEsol+U single point, 6 runs (6 atoms, 24 k-points, spin-polarised): 6 to 9 s each on 4 vCPUs (AMD EPYC), summing to 47 s.", "PBEsol+U search for the lowest filling of the orbitals (6 atoms, 24 k-points, spin-polarised, light settings): 62 s on 4 vCPUs (AMD EPYC).", "Together these used 37 vCPU-minutes."]}}